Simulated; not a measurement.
{"formula": "CaInSb", "space_group": "Cmcm", "property": "relaxed structure and formation energy", "method": {"name": "r²SCAN+rVV10", "program": "dft", "known_error": "On compounds with a large volume per atom in our tests, it missed measured formation enthalpies by 0.06 eV per atom and volumes by 1.7% on average. Its competing phases and elements may have used one too. Put on one zero, their energies agreed within 0.13 meV per atom in nine of ten, but about one magnetic run in fifty ended in another state."}, "notes": ["A learned potential took the relaxation's first steps, and DFT finished it. No distortion of lower symmetry was looked for, except any that an order of spins or orbitals brings, so the crystal may be unstable against one.", "The values with spin–orbit coupling rest on a further run, with no atom moved. All the others leave it out.", "The hull is built from a list of measured and predicted phases of these elements, in the same method. Most of those were relaxed by a learned potential and then loosely by DFT, which in a few left the potential's cell as it was.", "The states at the Fermi level are averaged over about 0.1 eV.", "The formation energy is relative to fcc Ca, fcc In and rhombohedral Sb.", "Our list of phases has no other structure of this formula, so none was compared."], "values": {"formation_energy_eV_per_atom": -0.791, "energy_above_hull_meV_per_atom": 0, "cohesive_energy_eV_per_atom": 3.34, "band_gap_eV": 0.0, "states_at_fermi_level_per_eV_per_atom": 0.06, "unenhanced_sommerfeld_coefficient_mJ_per_K2_per_mol_of_atoms": 0.15, "density_g_per_cm3": 4.99, "volume_Å3_per_atom": 30.71, "magnetic_order": "none", "formation_energy_with_spin_orbit_eV_per_atom": -0.793, "band_gap_with_spin_orbit_eV": 0.0, "states_at_fermi_level_with_spin_orbit_per_eV_per_atom": 0.07, "dimensions_of_bonding": 3, "is_polar": false, "nearest_neighbours_Å": {"In–In": 2.8, "In–Sb": 2.91, "Ca–Sb": 3.17}, "neighbours": {"Ca": "5 Sb (1 at 3.17 and 4 at 3.28 Å) and 3 In (2 at 3.36 and 1 at 3.57 Å)", "In": "2 In at 2.80 Å, 2 Sb at 2.91 Å and 3 Ca (2 at 3.36 and 1 at 3.57 Å)", "Sb": "2 In at 2.91 Å and 5 Ca (1 at 3.17 and 4 at 3.28 Å)"}, "lowest_mixture_of_other_formulas": [{"formula": "Ca3InSb3", "space_group": "Pnma", "share_of_atoms": 0.778, "formation_energy_eV_per_atom": -1.002, "structure_is_by_analogy": true}, {"formula": "In", "share_of_atoms": 0.222}], "energy_above_that_mixture_meV_per_atom": -11}, "structure": {"cell": {"a": 4.26, "b": 17.456, "c": 4.955}, "sites": [["Ca", "4c", 0, 0.1674, 0.25], ["In", "4c", 0, 0.9627, 0.25], ["Sb", "4c", 0, 0.349, 0.25]], "relaxed_in": "r²SCAN+rVV10", "before_relaxation": {"source": "a calculated one from the Alexandria database", "space_group": "Cmcm", "cell": {"a": 4.299, "b": 17.708, "c": 5.004}, "sites": [["Ca", "4c", 0, 0.1679, 0.25], ["In", "4c", 0, 0.9621, 0.25], ["Sb", "4c", 0, 0.3481, 0.25]]}}, "notes_on_the_results": {"notes": ["The relaxed crystal is itself among the listed phases, one from Alexandria.", "No moments survive from a start with parallel spins.", "It has no gap, as the valence and conduction bands overlap, by at least 0.49 eV.", "With spin–orbit coupling it has no gap, as the valence and conduction bands overlap by at least 0.48 eV. Without it there is none, as they overlap by at least 0.49 eV. The two overlaps come from different k-points, so a change in them needn't all be the coupling's."]}, "run_times": {"relaxation_and_ground_state": ["The learned potential PET-MAD, first guess at the structure, which DFT may not use (6 atoms): 8 s on 4 vCPUs (Intel Xeon).", "r²SCAN+rVV10 single point, 4 runs (6 atoms): from 11 s (60 k-points, spin-polarised) to 21 s (450 k-points) on 4 vCPUs (AMD EPYC), summing to 63 s.", "r²SCAN+rVV10 relaxation (6 atoms, 216 k-points, 5 steps): 10 s on 16 vCPUs (AMD EPYC).", "r²SCAN+rVV10 single point with band energies, 2 runs (6 atoms, 216 k-points): 9 s (bands at 220 k-points) and 17 s (bands at 695 k-points) on 16 vCPUs (AMD EPYC).", "r²SCAN+rVV10 single point with band energies, 2 runs (6 atoms, 216 k-points): 9 s (bands at 11 k-points) and 12 s (bands at 16 k-points) on 4 vCPUs (AMD EPYC).", "r²SCAN+rVV10 single point with density of states (6 atoms, 144 k-points, 1,152-point k-mesh for the density of states): 9 s on 16 vCPUs (AMD EPYC).", "r²SCAN+rVV10+SOC single point with density of states (6 atoms, 144 k-points, 1,152-point k-mesh for the density of states): 30 s on 16 vCPUs (AMD EPYC).", "r²SCAN+rVV10+SOC single point with band energies (6 atoms, 144 k-points, bands at 12 k-points): 12 s on 16 vCPUs (AMD EPYC).", "Together these used 29 vCPU-minutes."]}}